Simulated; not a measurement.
{"formula": "SrTeO4", "space_group": "Pbcn", "property": "orbital make-up of the electronic states", "method": {"name": "r²SCAN, with Löwdin's projections of the states", "program": "our DFT code", "known_error": "In our tests on 61 crystals, our DFT code and VASP agreed within 0.05 eV on a centre and 1 point on a share nine times in ten, but another choice of orbitals often changes a share by 10 to 60% of itself, and typically moves a centre by 0.1 eV, or by 0.3 for an early metal's d and 0.7 for a metal's p."}, "notes": ["Our DFT code projects the states on free atoms' orbitals, made orthogonal by Löwdin's method, and our own script averages over energy, so counts and shares are approximate.", "A shell's centre is the mean energy of the middle 80% of its filled states, over all its element's atoms, and its marks are the means around their 10% and 90% points. Its count includes its share of the bonds, so a formally empty shell has one too.", "What a shell has below the lowest energy that is counted, as in the 2s bands of N, O and F, is left out, so its count can be short.", "Energies are from the valence-band top, and states are counted down to −12 eV, or −17 for Te 5s. A shell may have gaps between its marks, so its centre is a mean and needn't be a level. Weight in a distant band can pull a mark far out, and the centre too.", "The shares of the highest filled and the lowest empty state are means over any states that are degenerate with them. Those within 0.3 eV can differ, since a flatter band nearby can outweigh that state.", "The rest of the states lies in shells that aren't named, such as most elements' outer s, or in no orbital, as between the atoms. At the lowest empty state it is so large that the named shells are a poor description. Most metals' empty p shells aren't projected on, so their neighbours' counts and shares take in part of that weight.", "The empty d shell of Sr is projected on for the shares, and not for the counts.", "The d shell of Sr is wide enough to take in part of the neighbours' states, so its weight in the filled states can be too high.", "These states are calculated without spin–orbit coupling, which would split Te 5p.", "The remaining notes are on the crystal's structure and ground state.", "The gap in r²SCAN is typically 20 to 30% too narrow, by our tests."], "structure": {"cell": {"a": 5.6, "b": 13.15, "c": 5.03}, "sites": [["Sr", "4c", 0, 0.1664, 0.25], ["Te", "4c", 0, 0.4302, 0.25], ["O", "8d", 0.1874, 0.4577, 0.5724], ["O", "8d", 0.2143, 0.3333, 0.1314]], "relaxed_in": "r²SCAN", "starting_structure": "a measured one from the Crystallography Open Database"}, "values": {"filled_shells": {"Te 5s": {"electrons_per_atom": 0.7, "centre_eV": -9.2, "lower_mark_eV": -10.6, "upper_mark_eV": -7.5}, "Te 5p": {"electrons_per_atom": 1.3, "centre_eV": -5.02, "lower_mark_eV": -6.6, "upper_mark_eV": -3.0}, "O 2p": {"electrons_per_atom": 5.1, "centre_eV": -2.01, "lower_mark_eV": -5.6, "upper_mark_eV": -0.4}}, "shares_within_0.3_eV_of_the_valence_band_top_percent": {"O 2p": 96, "Sr 4d": 2, "the rest": 2}, "shares_within_0.3_eV_of_the_conduction_band_bottom_percent": {"O 2p": 36, "Te 5s": 25, "Sr 4d": 1, "Te 5p": 1, "the rest": 38}, "shares_of_the_highest_filled_state_percent": {"O 2p": 97, "Sr 4d": 1, "the rest": 2}, "shares_of_the_lowest_empty_state_percent": {"O 2p": 32, "Te 5s": 23, "Te 5p": 1, "Sr 4d": 1, "the rest": 44}}, "ground_state": {"method": "r²SCAN", "program": "our DFT code", "energy_above_hull_meV_per_atom": 0, "magnetic_order": "none"}, "run_times": {"this_property": ["Our DFT code, r²SCAN single point with density of states, 2 runs (24 atoms, 75 k-points, 550-point k-mesh for the density of states): 29 to 35 s each on 16 vCPUs (AMD EPYC).", "Of these, the runs added for the analysis of the shells (methods run: r²SCAN) used 9.3 vCPU-minutes.", "Of these, the runs added for the analysis of the band edges (methods run: r²SCAN) used 7.7 vCPU-minutes.", "A calculation may also rest on runs that weren't added for it."]}}